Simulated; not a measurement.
{"material": "amorphous SiO₂/largely crystalline HfO₂ with an oxide layer of 75% Gd and 25% Ge", "family": "dipole layers between amorphous silica and largely crystalline hafnia", "design": {"dopant": "Ge", "codopant": "Gd", "share": 75}, "added_cations_1e14_per_cm2": {"Gd": 5.44, "Ge": 1.81}, "method": "Learned potentials made this structure. NEP89 quenched the two films, and PET-MAD relaxed them, and then, with every mass set to 25 u, melted the middle of the stack at 5000 K, held it at 3200 K for 4.5 ps, cooled it to 1400 K in 9 ps and then to 100 K, and relaxed it. r²SCAN in VASP at 420 eV (PAW, Γ point, dipole correction) then relaxed it for up to 12 steps, towards 0.12 eV/Å. Atoms tagged 0 stayed where the potentials put them, and those tagged 2 moved as one body. A threshold shift is the vacuum step of a blank, which is the same stack with a layer of HfO₂, less this stack's. The learned potential is poor for open 4f shells, so it melted Y in place of Gd, and only the DFT relaxation tells the two apart. There Gd is trivalent, with its 4f electrons held in the core, so their levels are left out of the gap. Our DFT code has no PAW file of Eu, Gd or Yb with 4f in the core, so VASP calculated these cells. The undoped ones are our DFT code's.", "check_against_measurements": "This method missed its check: for six elements, differences between mean shifts were 0.32 V off, where 0.25 was allowed and predicting no change gives 0.44. That supports a large change's direction, and not its size. The other quantities are unchecked. Measured with Gd alone, in other stacks: about −0.35 V from a cap of unknown dose, though +0.11 V without the gate's silicon overlayer (Caraveo-Frescas et al., Applied Physics Letters, 2012). No measured shift was compared for Ge.", "limits": "There is no silicon channel, gate metal or fixed charge, and the layer was put at the interface by hand. The potentials have no explicit long-range electrostatics. PET-MAD's energies favour large dipoles more than r²SCAN's do, so it probably exaggerates differences between layers. The slab's free faces can set its gap. The melt's height is fixed by an assumed volume for each oxide, which the added thickness mostly repeats.", "note": "This is one small glass. Its step scatters from glass to glass by 0.6 to 1.2 V, depending on the layer, so only the mean of many is a prediction. A state's shares are of its weight inside VASP's PAW spheres, and another division would give other shares.", "zero_of_the_shifts": "The blank only adds HfO₂ to HfO₂, which should shift nothing, yet its vacuum step lies 0.26 ± 0.05 V from that of the stack with no layer, for an unknown cause. So the zero of these shifts is unsure by about that much, and those from the blank were mostly more negative than the measured ones.", "threshold_shift_of_all_cells_V": {"mean": -0.382, "standard_error": 0.074, "cells": 127, "mean_from_the_stack_with_no_layer": -0.122}, "r2SCAN": {"vacuum_step_hafnia_less_silica_eV": -1.372, "slab_gap_eV": 3.874, "highest_filled_state_shares": {"O": 0.94, "Si": 0.0, "Hf": 0.05, "Gd": 0.01, "Ge": 0.0}, "lowest_empty_state_shares": {"O": 0.22, "Si": 0.0, "Hf": 0.78, "Gd": 0.0, "Ge": 0.0}, "threshold_shift_V": -0.056, "largest_force_left_eV_per_angstrom": 0.626, "dopants": {"Gd": {"effective_coordination_number": 4.86, "oxygen_bond_angstrom": 2.276, "share_of_its_oxygens_on_Si": 0.46, "share_of_its_oxygens_on_Hf": 0.77}, "Ge": {"effective_coordination_number": 3.93, "oxygen_bond_angstrom": 1.752, "share_of_its_oxygens_on_Si": 0.12, "share_of_its_oxygens_on_Hf": 0.88}}, "Si_O_Si_bridges": 40, "oxygens_on_one_Si": 16, "O_O_bonds": 0}, "structure_from_the_learned_potentials": {"cell_angstrom": [10.5, 10.5, 29.0], "elements": "O Si Si Si O O O Si O O O Si Si O Si O Si Si Si O Si O O Si O O O Si Si O O O O O Si O O Si O O Si O O O O Si O O Si O O O O Si O Si O O O Si Si O O Si O O O O O O O O O O O O O O O Hf O O O Hf O O O Hf O O Hf O Hf O O O O Hf O O O Hf O O Hf O O Hf Hf Hf O O O Hf O Hf O O O O O Hf Hf Hf Hf O O O Hf Hf O O Hf O O O Hf Hf Hf O Hf O O O Gd O O Ge O Gd O O O O O Ge Gd O Gd O O Gd O O Gd", "tags": "001111000001101110010001101001100011101001111100110101001111100011011110122121111112121212212111211222211221211221212212121221111222122211212221111111111111111111111", "positions_angstrom": [[3.377, 3.662, 5.754], [4.443, 4.417, 6.738], [7.139, 6.548, 8.934], [6.297, 0.068, 11.811], [9.65, 5.805, 11.104], [4.615, 5.913, 12.247], [4.053, 10.207, 8.202], [3.452, 9.07, 7.2], [10.32, 10.194, 5.567], [0.429, 7.787, 6.851], [9.6, 4.135, 7.065], [7.261, 2.865, 12.4], [4.184, 0.037, 9.809], [0.727, 4.237, 5.11], [6.936, 1.131, 16.151], [5.719, 10.283, 10.312], [4.632, 6.01, 13.89], [1.226, 7.245, 8.199], [0.24, 4.218, 8.184], [0.653, 2.371, 14.562], [5.361, 7.169, 6.682], [0.87, 9.965, 8.022], [9.397, 2.346, 5.077], [9.689, 7.3, 10.417], [0.826, 1.452, 9.797], [4.699, 8.564, 6.296], [6.233, 1.694, 11.991], [9.644, 3.925, 5.478], [10.428, 0.563, 8.697], [6.478, 4.292, 12.596], [9.327, 10.392, 9.677], [4.219, 6.012, 6.615], [7.773, 5.666, 7.71], [6.551, 6.678, 5.69], [1.386, 2.436, 10.963], [5.584, 9.682, 12.97], [10.014, 3.759, 9.49], [0.819, 9.331, 6.522], [7.838, 10.173, 11.856], [2.749, 7.837, 8.037], [1.814, 3.294, 5.957], [8.382, 7.427, 9.459], [3.94, 1.644, 9.709], [6.539, 5.806, 10.265], [1.406, 7.666, 15.759], [5.677, 5.009, 11.384], [6.019, 4.172, 6.345], [0.948, 5.666, 8.295], [9.316, 10.022, 11.293], [9.628, 8.44, 11.538], [9.992, 1.498, 7.444], [2.941, 0.35, 14.522], [1.41, 1.772, 5.546], [3.816, 3.226, 9.649], [2.364, 9.515, 6.071], [7.235, 5.285, 6.2], [3.264, 9.791, 10.897], [2.332, 3.557, 10.235], [0.539, 7.683, 9.603], [9.623, 4.194, 10.977], [0.47, 8.598, 14.765], [4.112, 3.984, 8.262], [5.928, 7.349, 8.21], [10.37, 1.303, 5.863], [8.285, 3.351, 11.203], [0.358, 3.513, 11.825], [1.483, 3.366, 7.555], [10.275, 0.444, 12.181], [3.297, 7.664, 18.635], [9.492, 7.899, 15.041], [4.873, 3.85, 10.665], [8.346, 4.826, 5.084], [9.75, 3.297, 18.497], [3.359, 5.452, 22.106], [10.358, 0.201, 22.103], [3.737, 5.484, 17.329], [6.857, 7.98, 21.916], [5.183, 6.32, 20.251], [6.984, 2.688, 19.2], [4.114, 0.615, 16.145], [6.134, 4.051, 16.652], [0.998, 4.335, 16.372], [0.088, 5.273, 14.304], [10.358, 3.978, 23.492], [4.893, 1.22, 20.222], [8.607, 2.685, 23.863], [1.666, 6.475, 20.336], [1.608, 1.315, 22.385], [10.268, 0.591, 17.82], [5.107, 7.937, 23.871], [3.359, 3.977, 23.488], [8.655, 7.07, 20.209], [5.11, 1.314, 22.386], [3.32, 0.386, 18.086], [6.103, 0.771, 17.532], [6.549, 7.535, 17.3], [3.357, 2.726, 21.902], [10.348, 6.242, 16.19], [4.493, 3.919, 19.543], [1.612, 5.125, 23.922], [3.358, 0.199, 22.1], [8.608, 6.57, 22.403], [1.607, 2.684, 23.856], [8.594, 0.946, 20.321], [1.074, 0.677, 13.664], [8.608, 10.381, 23.919], [10.359, 5.454, 22.11], [0.007, 7.445, 19.585], [10.357, 9.234, 23.498], [7.838, 3.864, 17.75], [5.686, 1.428, 15.186], [5.108, 2.683, 23.858], [10.351, 2.73, 21.904], [6.755, 0.456, 19.431], [5.109, 5.124, 23.921], [10.479, 0.564, 19.717], [10.349, 7.981, 21.917], [8.605, 7.938, 23.878], [7.728, 10.233, 15.767], [6.857, 2.728, 21.903], [2.111, 3.885, 19.086], [8.608, 1.318, 22.388], [6.868, 7.629, 19.203], [5.11, 6.566, 22.399], [6.86, 3.977, 23.491], [4.704, 9.206, 15.872], [8.007, 9.483, 18.64], [9.914, 7.917, 17.64], [6.278, 4.18, 20.296], [3.358, 9.233, 23.495], [6.86, 5.453, 22.108], [1.609, 10.38, 23.916], [3.386, 2.188, 19.152], [5.107, 10.38, 23.917], [1.605, 7.938, 23.87], [8.61, 5.126, 23.923], [9.304, 9.663, 16.962], [3.357, 5.757, 19.404], [6.858, 9.232, 23.497], [0.403, 5.879, 18.224], [1.608, 6.567, 22.4], [6.859, 0.2, 22.103], [3.356, 7.978, 21.914], [1.791, 1.323, 20.194], [1.742, 4.05, 13.883], [2.122, 1.858, 12.288], [6.009, 6.411, 14.555], [0.694, 4.138, 18.104], [3.964, 4.625, 14.688], [6.659, 8.296, 15.292], [0.863, 9.275, 19.727], [1.263, 8.959, 13.415], [5.64, 9.209, 19.71], [3.679, 2.647, 16.969], [7.259, 5.307, 19.05], [4.464, 4.142, 16.432], [9.335, 3.446, 14.985], [8.102, 2.215, 16.451], [3.411, 9.446, 19.874], [8.743, 5.09, 16.4], [8.115, 2.468, 13.66], [3.487, 7.532, 16.474], [3.54, 7.175, 14.152], [0.186, 10.105, 15.358], [3.502, 9.132, 12.949]]}, "structure_after_r2SCAN": {"cell_angstrom": [10.5, 10.5, 29.0], "elements": "O Si Si Si O O O Si O O O Si Si O Si O Si Si Si O Si O O Si O O O Si Si O O O O O Si O O Si O O Si O O O O Si O O Si O O O O Si O Si O O O Si Si O O Si O O O O O O O O O O O O O O O Hf O O O Hf O O O Hf O O Hf O Hf O O O O Hf O O O Hf O O Hf O O Hf Hf Hf O O O Hf O Hf O O O O O Hf Hf Hf Hf O O O Hf Hf O O Hf O O O Hf Hf Hf O Hf O O O Gd O O Ge O Gd O O O O O Ge Gd O Gd O O Gd O O Gd", "tags": "001111000001101110010001101001100011101001111100110101001111100011011110122121111112121212212111211222211221211221212212121221111222122211212221111111111111111111111", "positions_angstrom": [[3.377, 3.662, 5.754], [4.443, 4.417, 6.738], [7.139, 6.542, 8.951], [6.259, 0.228, 11.788], [9.881, 5.918, 11.174], [4.691, 6.268, 12.302], [4.053, 10.207, 8.202], [3.452, 9.07, 7.2], [10.32, 10.194, 5.567], [0.429, 7.787, 6.851], [9.6, 4.135, 7.065], [7.334, 3.076, 12.484], [4.208, 0.151, 9.746], [0.727, 4.237, 5.11], [6.428, 2.022, 16.054], [5.726, 10.412, 10.291], [4.12, 6.655, 13.766], [1.226, 7.245, 8.199], [0.24, 4.218, 8.184], [0.603, 3.366, 14.376], [5.361, 7.169, 6.682], [0.87, 9.965, 8.022], [9.397, 2.346, 5.077], [9.738, 7.412, 10.447], [0.815, 1.475, 9.734], [4.699, 8.564, 6.296], [6.449, 1.841, 11.952], [9.644, 3.925, 5.478], [10.428, 0.563, 8.697], [6.424, 4.433, 12.673], [9.262, 10.468, 9.671], [4.219, 6.012, 6.615], [7.773, 5.666, 7.71], [6.551, 6.678, 5.69], [1.382, 2.41, 10.907], [5.335, 10.087, 12.952], [9.977, 3.824, 9.491], [0.819, 9.331, 6.522], [7.701, 10.046, 11.908], [2.749, 7.837, 8.037], [1.814, 3.294, 5.957], [8.409, 7.385, 9.508], [4.086, 1.768, 9.704], [6.521, 5.845, 10.299], [0.923, 8.407, 15.633], [5.616, 5.194, 11.49], [6.019, 4.172, 6.345], [0.948, 5.666, 8.295], [9.192, 10.174, 11.307], [9.664, 8.612, 11.514], [9.992, 1.498, 7.444], [2.341, 1.128, 14.687], [1.41, 1.772, 5.546], [3.837, 3.334, 9.693], [2.364, 9.515, 6.071], [7.235, 5.285, 6.2], [3.216, 9.925, 10.747], [2.312, 3.543, 10.206], [0.564, 7.74, 9.59], [9.696, 4.309, 10.977], [-0.019, 9.388, 14.697], [4.112, 3.984, 8.262], [5.928, 7.349, 8.21], [10.37, 1.303, 5.863], [8.305, 3.643, 11.292], [0.423, 3.555, 11.782], [1.483, 3.366, 7.555], [9.882, 0.864, 12.119], [2.892, 8.586, 18.346], [8.978, 8.717, 14.934], [4.697, 4.095, 10.798], [8.346, 4.826, 5.084], [9.291, 4.107, 18.394], [2.9, 6.531, 21.935], [9.899, 1.28, 21.932], [3.272, 6.349, 17.198], [6.399, 9.059, 21.744], [4.732, 7.352, 20.087], [6.46, 3.697, 19.092], [3.65, 1.451, 16.132], [5.666, 4.991, 16.533], [0.489, 5.318, 16.388], [-0.487, 6.104, 14.269], [9.9, 5.057, 23.32], [4.449, 2.244, 20.095], [8.148, 3.764, 23.692], [1.258, 7.609, 20.156], [1.149, 2.394, 22.214], [9.776, 1.569, 17.599], [4.649, 9.016, 23.7], [2.9, 5.056, 23.317], [8.192, 8.087, 20.092], [4.651, 2.393, 22.214], [2.847, 1.346, 18.032], [5.623, 1.667, 17.453], [6.462, 8.621, 17.142], [2.898, 3.805, 21.731], [9.795, 7.134, 16.195], [4.038, 4.939, 19.417], [1.153, 6.204, 23.751], [2.899, 1.278, 21.928], [8.15, 7.649, 22.231], [1.149, 3.763, 23.685], [8.132, 2.047, 20.174], [0.584, 1.485, 13.684], [8.15, 11.46, 23.748], [9.9, 6.533, 21.939], [-0.454, 8.5, 19.483], [9.899, 10.313, 23.327], [7.319, 4.809, 17.63], [5.179, 2.316, 15.086], [4.65, 3.762, 23.686], [9.892, 3.809, 21.733], [6.295, 1.476, 19.341], [4.65, 6.203, 23.75], [9.98, 1.681, 19.501], [9.891, 9.06, 21.745], [8.147, 9.017, 23.706], [7.246, 11.148, 15.672], [6.398, 3.807, 21.732], [1.663, 4.928, 19.034], [8.149, 2.397, 22.217], [6.479, 8.66, 19.053], [4.652, 7.645, 22.228], [6.401, 5.056, 23.319], [4.315, 10.071, 15.714], [7.65, 10.513, 18.652], [9.55, 8.885, 17.513], [5.811, 5.237, 20.153], [2.9, 10.312, 23.323], [6.402, 6.532, 21.936], [1.151, 11.459, 23.745], [2.934, 3.191, 19.072], [4.648, 11.459, 23.746], [1.147, 9.017, 23.698], [8.151, 6.205, 23.752], [8.774, 10.581, 16.915], [2.918, 6.755, 19.233], [6.4, 10.311, 23.326], [-0.326, 6.77, 18.271], [1.15, 7.646, 22.228], [6.4, 1.279, 21.932], [2.897, 9.057, 21.743], [1.283, 2.408, 20.032], [1.295, 5.291, 13.621], [2.017, 1.597, 12.145], [5.069, 7.386, 14.818], [0.187, 5.092, 18.126], [3.505, 5.275, 14.58], [6.358, 9.156, 14.997], [0.34, 10.364, 19.543], [0.845, 9.744, 13.403], [5.206, 10.21, 19.513], [3.246, 3.514, 16.945], [6.812, 6.309, 18.894], [3.988, 4.98, 16.337], [9.17, 4.109, 15.147], [7.55, 3.124, 16.426], [2.925, 10.35, 19.664], [8.254, 5.917, 16.259], [8.23, 2.748, 13.75], [3.122, 8.328, 16.155], [2.801, 7.596, 13.639], [-0.333, 10.913, 15.257], [3.023, 9.976, 12.88]]}, "run_times": ["melt and quench of 2 cells with the learned potential PET-MAD, 64 runs (165 atoms): 3,140 to 6,475 s each on 4 vCPUs (AMD EPYC, Intel Xeon).", "r²SCAN relaxation in VASP, 128 runs (165 atoms): 1,196 to 7,557 s each on 16 vCPUs (AMD EPYC, Intel Xeon).", "HSE06 single point in VASP, 4 runs (165 atoms): 1,632 to 2,377 s each on 16 vCPUs (AMD EPYC)."]}